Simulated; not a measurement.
{"film": "amorphous MgSiO₃", "guest": "Mn", "charge": "+2", "method": "Plane-wave PAW DFT in our DFT code, at Γ, in fixed periodic cells with one added atom of the guest. Many starts were proposed by a learned potential, and r²SCAN found every structure here, with a cutoff of 330 eV, coarse grids and a held total spin. Energies are single points at those structures, with a free spin and the program's search for lower electronic states, in r²SCAN, r²SCAN+rVV10 and PBEsol at 570 eV, and in HSE06 and DD-PBE0 at 510 eV. (The cutoffs are smooth, and the program's warnings quote their upper ends, 10% higher.) Another method may prefer another site, spin or path than r²SCAN's. DD-PBE0 is PBE0 with 1/ε∞ of exact exchange, here 0.4. A full shell with a wide gap was tested for a magnetic state only in r²SCAN. There is no spin–orbit coupling, and no thermal or zero-point term. A cell's highest filled and lowest empty Kohn–Sham levels are given where they lie at the guest, shifted for its images, which can put them outside the gap.", "cells": "The film is modelled by 5 periodic cells, with no surface, which were chosen from 8 for a low energy and a wide gap. They were quenched from the melt, with springs to keep hot anions from pairing: 5 by the learned potential NEP89, under 1 GPa, at a median of about 9 K/ps. The learned potential PET-MAD-S 1.6 then annealed each briefly and kept whichever of 210 or more local disturbances lowered it, and r²SCAN+rVV10 relaxed it to zero stress. This record uses 2 of them.", "check_against_measurements": "This film and charge haven't been checked. In the method's main check, which it missed, singly charged ions' barriers in SiO₂ and As₂Se₃ were about a quarter too low. Six looser comparisons were from 56% too low to 31% too high, and four disputed or doubtful measurements were missed by factors of 2 to 9.", "known_errors": "Cells' barriers scatter by a median 21% of their mean. A missed chain leaves a barrier too high, and a missed site too low. Searched twice as hard from another seed, 11 barriers under 2.8 eV moved by a mean of 7% (37% at worst). Higher ones are usually too high: 11 moved by a mean of 12% (39% at worst), mostly downwards. The RPA, at r²SCAN's structures, differed from 113 full shells' barriers by a mean of 4%, and VASP's r²SCAN from 14 barriers by 1%. In cells four times as large, 9 barriers at charge +1 moved by a mean of 1.4%, and 3 other saddles weren't found again. Real films have rarer and deeper traps, and other defects, than a few small cells do.", "film_alone": {"atoms_in_a_cell": {"Mg": 22, "O": 66, "Si": 22}, "density_g_per_cm3": 2.81, "r²SCAN_permittivity_at_Γ_as_a_median_of_three_cells": {"static": 7.14, "optical": 2.53}, "gap_at_Γ_eV": {"r²SCAN": 4.49, "r²SCAN+rVV10": 4.39, "PBEsol": 3.8, "HSE06": 5.57, "DD-PBE0": 7.84}}, "definitions": "A cell's barrier is the highest top on the lowest chain of hops found that takes the guest from its lowest site to a site at least 10 Å away, and counts from the lowest site. The search, in r²SCAN, pulled the guest from the low sites in many directions, ran elastic bands between some of them, converged the saddles that mattered, and relaxed to both sides of each. The other methods were run only at the first site and r²SCAN's one or two highest tops, so they can miss their own highest. It's that atom's own barrier, with no field and no other defect. The charge is the whole cell's, and the barrier has no correction for its images. The film's strain energy is that of its atoms as they stand, with the guest taken away, over the untouched film. Its lasting change compares the last site with the first, each emptied and relaxed. Two of the film's atoms count as bonded up to 0.33 Å over their covalent radii's sum, unless both are Si, Ge, B or P and they share two or more N, O or C neighbours. A bond is listed as broken or made only if their distance also changes by over 0.5 Å, and a metal's contacts with metals, Si or Ge aren't listed.", "this_charge's_mean_energy_over_the_stablest_at_mid-gap_eV": {"r²SCAN": 0.0, "HSE06": 0.0}, "mean_barrier_eV": {"r²SCAN": 2.5, "r²SCAN+rVV10": 2.51, "PBEsol": 2.28, "HSE06": 2.52, "DD-PBE0": 2.58}, "methods_spread_percent_of_r²SCAN's": 12, "methods_agree_on_the_cells'_order": true, "rates": {"about": "log₁₀ of the rate a second of such a move, from each method's mean barrier, with an assumed prefactor of 10¹³ a second, no field, and the film and the charge unchanged. An error of 0.2 eV is 1.5 powers of ten at 400 °C.", "100 °C": {"r²SCAN": -20.8, "r²SCAN+rVV10": -20.9, "PBEsol": -17.8, "HSE06": -21.0, "DD-PBE0": -21.8, "r²SCAN's_slowest_and_fastest_cells": [-23.2, -18.4]}, "400 °C": {"r²SCAN": -5.7, "r²SCAN+rVV10": -5.8, "PBEsol": -4.1, "HSE06": -5.9, "DD-PBE0": -6.3, "r²SCAN's_slowest_and_fastest_cells": [-7.1, -4.4]}}, "by_cell": {"cell 1": {"search": "6 paths that a learned potential proposed, 194 pulls and 12 bands met 90 sites and 20 converged saddles, in 7,380 force calls, of which the last 3,736 gained little or nothing.", "barrier_eV": {"r²SCAN": 2.33, "r²SCAN+rVV10": 2.33, "PBEsol": 2.17, "HSE06": 2.29, "DD-PBE0": 2.24}, "r²SCAN": {"lowest_site": {"film's_bonds_changed": {"broken": {"Mg–O": 2}, "made": {"Mg–O": 2}}, "neighbours_Å": "O 2.10, O 2.12, O 2.15, O 2.30, O 2.56", "guest's_Bader_charge_e": 1.52, "cell's_moment_μB": 5.0, "guest's_Hirshfeld_moment_μB": 4.61, "highest_filled_level": {"over_the_film's_valence_edge_eV": -0.44, "share_on_the_guest": 0.56}, "film's_strain_energy_eV": 2.98, "atoms_within_3.6_Å_of_the_guest_xyz": "O 1.84 0.99 -0.25; O 0.85 -1.93 0.18; O -1.05 0.06 -1.88; O -1.10 0.67 1.91; O 1.25 -0.20 2.23; Mg 0.37 -2.03 2.05; O 0.30 3.00 0.52; O -1.67 -2.05 1.59; Si 1.82 2.46 0.50; Si 0.08 0.48 3.09; Mg -2.84 -0.54 1.79; Mg 3.21 0.04 -1.29; Mg 0.35 -0.10 -3.47; Si 1.89 -2.94 -0.50; Si -2.21 1.00 -2.64"}, "highest_top": {"distance_from_the_lowest_site_Å": 2.8, "film's_bonds_changed_since_then": {"broken": {"Mg–O": 4}, "made": {"Mg–O": 3}}, "neighbours_Å": "O 2.06, O 2.12, O 2.22, O 2.31, O 2.44", "guest's_Bader_charge_e": 1.49, "cell's_moment_μB": 5.0, "guest's_Hirshfeld_moment_μB": 4.56, "highest_filled_level": {"over_the_film's_valence_edge_eV": -0.43, "share_on_the_guest": 0.59}, "lowest_empty_level": {"over_the_film's_valence_edge_eV": 3.33, "share_on_the_guest": 0.61}, "film's_strain_energy_eV": 3.86, "atoms_within_3.6_Å_of_the_guest_xyz": "O 0.17 0.73 1.92; O -1.09 -1.77 -0.39; O 0.21 -0.20 -2.20; O -2.27 0.32 0.29; O 2.12 0.78 -0.90; Mg -1.63 0.05 2.22; Si -2.49 -0.97 -0.71; O 1.82 -1.23 1.83; Mg 0.28 -2.28 -1.79; Si 1.66 0.27 2.38; Si 1.50 0.73 -2.40; O 2.15 -2.23 -1.03; O 2.82 1.18 1.57; Si 3.43 0.78 0.09; O -2.59 -0.78 -2.32"}, "hops": [{"top_eV": 0.67, "neighbours_at_the_top_Å": "O 2.11, O 2.13, O 2.21, O 2.36, O 2.46", "next_site_eV": 0.45, "neighbours_there_Å": "O 2.09, O 2.16, O 2.19, O 2.26, O 2.53", "guest_moves_Å": 0.6, "film's_largest_move_Å": 1.7, "lesser_sites_passed": 1}, {"top_eV": 2.33, "neighbours_at_the_top_Å": "O 2.06, O 2.12, O 2.22, O 2.31, O 2.44", "next_site_eV": 0.66, "neighbours_there_Å": "O 2.03, O 2.03, O 2.10, O 2.17", "guest_moves_Å": 3.3, "film's_largest_move_Å": 3.2, "lesser_sites_passed": 1}, {"top_eV": 2.1, "neighbours_at_the_top_Å": "O 1.97, O 2.21, O 2.33", "next_site_eV": 1.18, "neighbours_there_Å": "O 2.03, O 2.05, O 2.30, O 2.34", "guest_moves_Å": 2.7, "film's_largest_move_Å": 1.7}, {"top_eV": 1.43, "neighbours_at_the_top_Å": "O 1.99, O 2.07, O 2.42, O 2.43, O 2.51", "next_site_eV": 1.17, "neighbours_there_Å": "O 1.99, O 2.08, O 2.30, O 2.30, O 2.43", "guest_moves_Å": 2.1, "film's_largest_move_Å": 1.3, "lesser_sites_passed": 1}, {"top_eV": 1.69, "neighbours_at_the_top_Å": "O 1.93, O 2.12, O 2.14, O 2.52", "next_site_eV": 0.65, "neighbours_there_Å": "O 2.00, O 2.02, O 2.16, O 2.39, O 2.56", "guest_moves_Å": 2.2, "film's_largest_move_Å": 1.0}, {"top_eV": 2.1, "neighbours_at_the_top_Å": "O 1.95, O 2.00, O 2.06, O 2.57", "next_site_eV": 1.65, "neighbours_there_Å": "O 1.96, O 2.04, O 2.10, O 2.12", "guest_moves_Å": 3.3, "film's_largest_move_Å": 2.7, "lesser_sites_passed": 2}], "film's_bonds_changed_at_the_end": {"broken": {"Mg–O": 6}, "made": {"Mg–O": 5}}, "lasting_change_in_the_film_eV": -0.15}}, "cell 2": {"search": "9 paths that a learned potential proposed, 2478 pulls (41 of them drawing together atoms of the film that had lost a bond) and 85 bands met 614 sites and 214 converged saddles, in 87,332 force calls, of which the last 9,238 gained little or nothing. It had gone on from a lower site that was found after it first ended.", "barrier_eV": {"r²SCAN": 2.68, "r²SCAN+rVV10": 2.68, "PBEsol": 2.4, "HSE06": 2.75, "DD-PBE0": 2.92}, "r²SCAN": {"lowest_site": {"film's_bonds_changed": {"broken": {"Mg–O": 31, "Si–O": 1}, "made": {"Mg–O": 29, "Si–O": 1}}, "neighbours_Å": "O 2.12, O 2.16, O 2.19, O 2.26, O 2.42", "guest's_Bader_charge_e": 1.56, "cell's_moment_μB": 5.0, "guest's_Hirshfeld_moment_μB": 4.62, "highest_filled_level": {"over_the_film's_valence_edge_eV": 0.18, "share_on_the_guest": 0.65}, "film's_strain_energy_eV": 2.49, "atoms_within_3.6_Å_of_the_guest_xyz": "O -1.56 -1.42 0.15; O 1.12 -1.42 -1.18; O 1.06 1.48 1.22; O -1.38 1.69 0.60; O -0.89 0.15 -2.24; O 1.36 1.90 -1.54; Si -0.09 2.60 1.10; O 2.38 -0.86 1.58; O -0.61 -0.26 2.98; Mg -1.90 -1.59 -1.81; Mg 1.36 0.42 2.87; Mg 0.64 -0.99 -3.12; Si 2.00 -2.67 -0.69; O 3.34 0.44 -0.62; Si -1.73 1.46 -2.65; Si -2.39 -2.44 1.06"}, "highest_top": {"distance_from_the_lowest_site_Å": 2.4, "film's_bonds_changed_since_then": {"broken": {"Mg–O": 4}, "made": {"Mg–O": 3}}, "neighbours_Å": "O 1.85, O 2.06, O 2.14, O 2.16", "guest's_Bader_charge_e": 1.5, "cell's_moment_μB": 5.0, "guest's_Hirshfeld_moment_μB": 4.5, "highest_filled_level": {"over_the_film's_valence_edge_eV": 0.13, "share_on_the_guest": 0.62}, "lowest_empty_level": {"over_the_film's_valence_edge_eV": 3.35, "share_on_the_guest": 0.58}, "film's_strain_energy_eV": 2.82, "atoms_within_3.6_Å_of_the_guest_xyz": "O -0.98 0.80 1.35; O -0.46 0.46 -1.95; O 1.53 -0.93 -1.18; O 0.38 -1.89 0.97; Si 1.60 -2.16 -0.08; O 2.10 1.51 0.77; Si 1.03 -0.10 -2.52; Mg -0.89 -0.70 2.68; Si -2.28 1.71 0.98; O -0.71 -2.61 -1.82; O 1.84 1.28 -2.58; Si -1.14 1.66 -2.83; O -3.44 0.66 0.60; Mg 2.57 2.29 -0.98"}, "hops": [{"top_eV": 2.68, "neighbours_at_the_top_Å": "O 1.85, O 2.06, O 2.14, O 2.16", "next_site_eV": 1.69, "neighbours_there_Å": "O 1.98, O 2.12, O 2.12, O 2.20, O 2.57", "guest_moves_Å": 4.0, "film's_largest_move_Å": 1.8, "lesser_sites_passed": 3}, {"top_eV": 2.52, "neighbours_at_the_top_Å": "O 1.98, O 2.08, O 2.22, O 2.44", "next_site_eV": 0.22, "neighbours_there_Å": "O 2.06, O 2.11, O 2.13, O 2.20, O 2.34", "guest_moves_Å": 3.8, "film's_largest_move_Å": 3.2, "lesser_sites_passed": 4}, {"top_eV": 2.66, "neighbours_at_the_top_Å": "O 1.93, O 2.00, O 2.18, O 2.26, Mg 3.03", "next_site_eV": 1.37, "neighbours_there_Å": "O 2.05, O 2.10, O 2.24, O 2.31, O 2.32", "guest_moves_Å": 4.1, "film's_largest_move_Å": 3.2, "lesser_sites_passed": 1}, {"top_eV": 1.78, "neighbours_at_the_top_Å": "O 2.03, O 2.07, O 2.19, O 2.65", "next_site_eV": 0.9, "neighbours_there_Å": "O 1.99, O 2.10, O 2.18, O 2.21", "guest_moves_Å": 2.7, "film's_largest_move_Å": 0.7, "lesser_sites_passed": 1}, {"top_eV": 1.25, "top_is": "the highest point of a pull or a band, as no saddle converged", "neighbours_at_the_top_Å": "O 2.00, O 2.06, O 2.44, O 2.56, O 2.59", "next_site_eV": 0.39, "neighbours_there_Å": "O 1.99, O 2.11, O 2.15, O 2.28", "guest_moves_Å": 3.3, "film's_largest_move_Å": 1.0, "lesser_sites_passed": 3}, {"top_eV": 1.06, "neighbours_at_the_top_Å": "O 1.99, O 2.05, O 2.11, O 2.33, O 2.58", "next_site_eV": 0.3, "neighbours_there_Å": "O 2.04, O 2.06, O 2.15, O 2.21, O 2.27", "guest_moves_Å": 2.4, "film's_largest_move_Å": 2.4, "lesser_sites_passed": 1}], "film's_bonds_changed_at_the_end": {"broken": {"Mg–O": 13}, "made": {"Mg–O": 13}}, "lasting_change_in_the_film_eV": 0.23}}}, "run_times": ["further relaxations at one charge, in r²SCAN at the searches' cutoff, in our DFT code, 2 runs (111 atoms): 105 to 140 s each on one H100.", "a stretch of the search for hops, in r²SCAN at the searches' cutoff, in our DFT code, 10 runs (111 atoms): 528 to 4,245 s each on one H100.", "searches for saddles and their ends with a learned potential, and not DFT, 4 runs (111 atoms): 276 to 335 s each on one shared H100.", "saddles from proposed paths, in r²SCAN at the searches' cutoff, in our DFT code, 2 runs (111 atoms): 108 to 239 s each on one H100.", "bands that could complete a lower chain, in r²SCAN at the searches' cutoff, in our DFT code, 4 runs (111 atoms): 38 to 64 s each on one H100.", "single points in r²SCAN, with the search for lower states, in our DFT code, 9 runs (110 to 111 atoms): 62 to 710 s each on 8 vCPUs (AMD EPYC 9755).", "single points in r²SCAN, then r²SCAN+rVV10, then PBEsol, with the search for lower states, in our DFT code, 5 runs (111 atoms): 212 to 416 s each on 8 vCPUs (AMD EPYC 9755).", "single points in HSE06, then DD-PBE0, with the search for lower states, in our DFT code, 5 runs (111 atoms): 26 to 53 s each on one H100.", "relaxations of the film with the guest taken out, in r²SCAN at the searches' cutoff, in our DFT code, 3 runs (110 atoms): 200 to 295 s each on 4 vCPUs (AMD EPYC 9755)."]}